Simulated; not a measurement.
{"material": "AlN with La on 33.3% of the cation sites, as a (0001) film at +1% biaxial strain", "series": ["AlN with 16 X on cation sites, in a cell of 48 formula units, as a film at +1% strain: the element X changes", "AlN with n La on cation sites, in a cell of 48 formula units, as a film at +1% strain: the number n changes", "AlN with 16 La on cation sites, in a cell of 48 formula units, as a film: the strain changes"], "method": "Plane-wave PAW DFT in our DFT code, with static nuclei, in a neutral periodic cell of 48 formula units, Al32La16N48. Structures were searched with the learned potential PET-MAD, which also proposed the steps, and relaxed on r²SCAN+rVV10's forces at the k-point (¼, ¼, ¼). Values in r²SCAN, PBEsol and LDA are each relaxed again in that functional, on its own lattice, and HSE06's are single points on the r²SCAN+rVV10 structures. Energies, gaps and charges are taken on four k-points that include Γ, after a search for lower electronic states, which also tries spin in the main method, and in the others if the gap is narrow. A gap is between the last filled and the first empty level there, a defect's included. The smooth cutoff is centred at 570 eV, or 510 eV in HSE06. The film is a bulk cell with no surfaces, whose plane is held at this strain from the same composition's stress-free wurtzite phase (positive is tensile). Its height is free. The cations are in one fixed quasi-random arrangement. Coordinations are Hoppe's effective ones, with their weighted bond lengths. The layered structure is the wurtzite's own cell, relaxed with each column's mean buckling held at zero, so it needn't be a minimum. Two cells' levels are lined up by the mean electrostatic potential at their N atoms. There is no vibrational, surface or interface energy.", "known_errors": ["The checks against measurements give mean differences, for r²SCAN+rVV10 unless another method is named. Our marks were set beforehand. A value's is in brackets, and changes between compositions or stresses have to be within 50% of their size, with 80% going the right way.", "The lattice constant a, against AlScN and GaScN films: 0.8% off on 13 values (mark 1%); the changes are 31% off; 9 of 9 go the right way. This met our marks.", "The ratio c/a, against AlScN, AlBN, GaScN and ZnMgO films: 0.9% off on 20 values (mark 1.5%); the changes are 33% off; 12 of 12 go the right way. This met our marks.", "The HSE06 gap, against AlScN, AlBN, AlYN and ZnMgO films: 12% off on 13 values (mark 10%); the changes are 39% off; 7 of 8 go the right way. This missed our marks.", "The dopant's share past which rock salt is lower than wurtzite, against where it first appears in films: 33% off on 4 values (mark 25%). This missed our marks. It's 49% against 35 to 40% in AlScN, 37% against 58% in ZnMgO, and 19% against 30% in AlCrN.", "Other dopants weren't checked, nor the effects of vacancies or strain.", "VASP's r²SCAN+rVV10 differs by 1% on 7 energies (of 339 meV per formula unit on average).", "In undoped crystals, on 33 energies (of 350 meV per formula unit on average), the differences from the RPA are 3% for r²SCAN+rVV10, 5% for r²SCAN, 9% for PBEsol, 6% for LDA and 4% for HSE06.", "A doped cell's stress-free phases are searched twice, the second time harder. So a lower form may remain.", "Another quasi-random arrangement of the dopants changed 36 energies between phases by 5% on average, and 27 meV per formula unit at most."], "changes": {"from": "AlN with La on 33.3% of the cation sites, as a (0001) film at 0% biaxial strain", "the wurtzite phase's gap, in eV": {"r²SCAN+rVV10": -0.04, "r²SCAN": -0.04, "PBEsol": -0.04, "LDA": -0.04, "HSE06": -0.04, "methods_agree_on_the_sign": "yes"}, "the wurtzite phase's last filled and first empty levels, in eV": {"HSE06": [0.0, -0.04]}}, "phases": {"wurtzite": {"search": "PET-MAD relaxed 17 starts, of which 17 kept this phase, and r²SCAN+rVV10 refined 1.", "r²SCAN+rVV10": {"a_A": 3.411, "c_A": 5.355, "c_over_a": 1.57, "mean_u": 0.3867, "least_and_most_buckling_of_a_column_A": [0.18, 0.87], "volume_per_cation_site_A3": 26.98, "by_element": {"Al": {"coordination": 3.9, "bond_A": 1.937, "bader_charge_e": 2.47}, "La": {"coordination": 4.0, "bond_A": 2.379, "bader_charge_e": 1.8}, "N": {"coordination": 3.0, "bond_A": 1.962, "bader_charge_e": -2.25}}, "mean_stress_in_the_plane_GPa": 2.2}, "r²SCAN": {"a_A": 3.42, "c_A": 5.365}, "PBEsol": {"a_A": 3.41, "c_A": 5.34}, "LDA": {"a_A": 3.381, "c_A": 5.301}, "gap_eV": {"r²SCAN+rVV10": 2.1, "r²SCAN": 2.13, "PBEsol": 1.68, "LDA": 1.71, "HSE06": 2.86}}, "layered hexagonal (held flat)": {"not_found": "In r²SCAN+rVV10 it distorted past our own limit of 0.40 Å rms. It ended 0.44 Å rms from that lattice's sites. That end lies at +291.0 meV per formula unit from the wurtzite phase."}}, "r²SCAN+rVV10_structure_of_the_wurtzite_phase": {"cell_A": [[10.233, 0.0, 0.0], [0.0, 11.817, 0.0], [0.0, 0.0, 10.71]], "fractional_positions": {"Al": "0.9976 0.0244 0.9915; 0.1663 0.2409 0.9954; 0.9951 0.1524 0.2380; 0.9937 0.0203 0.5017; 0.1342 0.2627 0.4998; 0.9870 0.1732 0.7457; 0.1534 0.4114 0.7513; 0.9911 0.6822 0.2800; 0.1544 0.9359 0.2692; 0.9826 0.5000 0.5239; 0.9820 0.6713 0.7497; 0.1513 0.9214 0.7586; 0.3236 0.1689 0.2685; 0.5144 0.4040 0.2612; 0.5287 0.2492 0.4617; 0.3358 0.4915 0.0092; 0.4999 0.7384 0.9937; 0.5280 0.9211 0.2638; 0.5287 0.7506 0.5080; 0.5193 0.9001 0.7383; 0.8229 0.2440 0.9719; 0.6839 0.1496 0.2667; 0.6906 0.9926 0.4980; 0.8351 0.2480 0.5100; 0.6740 0.1548 0.7208; 0.8283 0.4122 0.7335; 0.6460 0.4945 0.9861; 0.8486 0.9234 0.2688; 0.6860 0.5048 0.5131; 0.8304 0.7509 0.5156; 0.6762 0.6671 0.7414; 0.8459 0.9262 0.7364", "La": "0.1526 0.4046 0.2392; 0.9776 0.4859 0.9807; 0.1253 0.7629 0.0129; 0.1554 0.7717 0.5057; 0.3418 0.9866 0.0085; 0.5125 0.2614 0.0300; 0.3591 0.0130 0.4889; 0.3195 0.1609 0.7308; 0.5191 0.3952 0.7395; 0.3467 0.6773 0.2399; 0.3330 0.4817 0.4908; 0.3423 0.6752 0.7587; 0.6705 0.0063 0.9936; 0.8292 0.3995 0.2640; 0.8005 0.7676 0.9937; 0.6801 0.6624 0.2517", "N": "0.9994 0.0003 0.1845; 0.1619 0.2106 0.1742; 0.9857 0.1766 0.4282; 0.1176 0.4168 0.4539; 0.0024 0.0147 0.6826; 0.1239 0.2635 0.6800; 0.9958 0.1814 0.9295; 0.1867 0.3995 0.9476; 0.9815 0.5434 0.1966; 0.1468 0.7739 0.2522; 0.9692 0.6543 0.4589; 0.1452 0.9611 0.4379; 0.9929 0.5013 0.7112; 0.1315 0.7633 0.7332; 0.9656 0.6649 0.9200; 0.1426 0.9484 0.9308; 0.3464 0.0032 0.2447; 0.5111 0.2336 0.2588; 0.3082 0.2196 0.4374; 0.5528 0.4126 0.4349; 0.3335 0.9520 0.7089; 0.5214 0.2129 0.6382; 0.3257 0.1740 0.9458; 0.4854 0.4331 0.9445; 0.3594 0.4675 0.1956; 0.5221 0.7907 0.1606; 0.3658 0.6845 0.4662; 0.5494 0.8991 0.4370; 0.3079 0.4806 0.7018; 0.5390 0.7537 0.6788; 0.3348 0.6560 0.9937; 0.5173 0.8763 0.9095; 0.6845 0.9979 0.2230; 0.8268 0.2148 0.1601; 0.6931 0.1581 0.4420; 0.8332 0.4116 0.4859; 0.6780 0.9939 0.6823; 0.8296 0.2452 0.6860; 0.6703 0.1773 0.8963; 0.7830 0.3972 0.9150; 0.6470 0.4708 0.1626; 0.8595 0.7747 0.2142; 0.6805 0.6630 0.4657; 0.8508 0.9178 0.4533; 0.6925 0.5157 0.6854; 0.8327 0.7592 0.6972; 0.6340 0.6446 0.9222; 0.8625 0.9440 0.9120"}}, "run_times": ["one phase's search with PET-MAD, and its r²SCAN+rVV10 relaxations in our DFT code (96 atoms): 301 s on 4 vCPUs (AMD EPYC).", "one phase's search with PET-MAD, and its r²SCAN+rVV10 relaxations in our DFT code (96 atoms): 223 s on 8 vCPUs (AMD EPYC).", "one phase's r²SCAN+rVV10 relaxations in our DFT code as a clamped film, with starts and steps from PET-MAD (96 atoms): 154 s on 8 vCPUs (AMD EPYC).", "one route's r²SCAN+rVV10 relaxations and elastic bands in our DFT code, with starts and steps from PET-MAD (96 atoms): 989 s on 8 vCPUs (Intel Xeon).", "r²SCAN+rVV10 single points in our DFT code, with a search for lower electronic states and Bader charges (96 atoms): 232 s on 8 vCPUs (AMD EPYC).", "the phases, bands and saddle relaxed again in r²SCAN, in our DFT code, with steps from PET-MAD (96 atoms): 138 s on 8 vCPUs (AMD EPYC).", "r²SCAN single points in our DFT code, with a search for lower electronic states (96 atoms): 67 s on 8 vCPUs (Intel Xeon).", "the phases, bands and saddle relaxed again in PBEsol, in our DFT code, with steps from PET-MAD (96 atoms): 333 s on 8 vCPUs (Intel Xeon).", "PBEsol single points in our DFT code, with a search for lower electronic states (96 atoms): 18 s on 8 vCPUs (AMD EPYC).", "the phases, bands and saddle relaxed again in LDA, in our DFT code, with steps from PET-MAD (96 atoms): 311 s on 8 vCPUs (Intel Xeon).", "LDA single points in our DFT code, with a search for lower electronic states (96 atoms): 21 s on 8 vCPUs (AMD EPYC).", "HSE06 single points in our DFT code, with a search for lower electronic states (96 atoms): 276 s on 16 vCPUs (Intel Xeon)."]}